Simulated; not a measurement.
{"formula": "Cs3AuCl2", "space_group": "Immm", "property": "spin–orbit splittings at the band edges", "method": {"name": "r²SCAN with spin–orbit coupling", "program": "dft", "known_error": "In our tests on 11 semiconductors with no atom heavier than tellurium, r²SCAN's split-off energies were typically 5% under the measured ones (in Carrier and Wei, arXiv:cond-mat/0403409), while its gaps are usually too narrow, and its spin splittings have had only one test against measurement (Sakano et al., arXiv:1205.3005)."}, "notes": ["The bands, and so the gap, were made self-consistent with spin–orbit coupling, with no atom moved.", "The crystal has an inversion, which with time reversal keeps every level twofold, so no band's spins are split.", "Coordinates of k are in the reciprocal axes of the conventional cell.", "The remaining notes are on the crystal's structure and ground state.", "In our tests on compounds of Rh, Ir, Pd, Pt or Au with oxygen or a halogen, the gap in r²SCAN+rVV10 was typically 30 to 50% narrower than HSE06's, which may itself be too wide.", "With spin–orbit coupling a gap in r²SCAN+rVV10 is usually too narrow, so it needn't be nearer the real one than the gap without."], "values": {"r²SCAN_gap_without_the_coupling_eV": 3.49, "r²SCAN_gap_with_the_coupling_eV": 3.38, "valence_top_at": "zone-boundary point k = (0.5, 0.5, 0)", "conduction_bottom_at": "zone-boundary point k = (0.5, 0.5, 0)", "valence_spin_splitting_meV": 0, "valence_spin_splitting_coefficient_α_eV_Å": 0, "conduction_spin_splitting_meV": 0, "conduction_spin_splitting_coefficient_α_eV_Å": 0}, "structure": {"cell": {"a": 4.922, "b": 6.987, "c": 14.907}, "sites": [["Cs", "2a", 0, 0, 0], ["Cs", "4i", 0, 0, 0.3263], ["Au", "2d", 0.5, 0, 0.5], ["Cl", "4j", 0.5, 0, 0.1649]], "relaxed_in": "r²SCAN+rVV10", "starting_structure": "a calculated one from the Alexandria database"}, "ground_state": {"method": "r²SCAN+rVV10", "program": "dft", "energy_above_hull_meV_per_atom": 65, "magnetic_order": "none"}, "notes_on_the_results": {"notes": ["Without the coupling, the conduction edge at the zone-boundary point k = (0.5, 0.5, 0) has three levels within 786 meV. With it, the second pair of levels there lies 563 meV higher than the first, and the third 936 meV higher. The closest fit to one threefold level has a split-off energy of 435 meV. That doesn't count as a value, since levels so far apart may be unrelated, and fit by chance.", "Without the coupling, the valence edge isn't a threefold level that lies clear of the other bands, so it gets no split-off energy."]}, "run_times": {"this_property": ["r²SCAN single point, 2 runs (6 atoms): 8 s (48 k-points) and 11 s (144 k-points) on 4 vCPUs (Intel Xeon).", "r²SCAN single point with band energies, 2 runs (6 atoms, 48 k-points): 9 s (bands at 44 k-points) and 10 s (bands at 10 k-points) on 4 vCPUs.", "r²SCAN+SOC single point with band energies (6 atoms, 48 k-points, with a search for the band edges over many further k-points): 8 s on 16 vCPUs (AMD EPYC).", "Together these used 4.7 vCPU-minutes."]}}